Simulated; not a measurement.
{"formula": "ScZrCoPt", "space_group": "F-43m", "property": "relaxed structure and formation energy", "method": {"name": "r²SCAN", "program": "our DFT code", "known_error": "On magnetic metals in our tests, it missed measured formation enthalpies by 0.08 eV per atom and volumes by 2% on average. Its competing phases and elements may have used any of our builds. Put on one zero, their energies agreed within 0.13 meV per atom in nine of ten, but about one magnetic run in fifty ended in another state."}, "notes": ["A learned potential took the relaxation's first steps, and DFT finished it. No distortion of lower symmetry was looked for, except any that an order of spins or orbitals brings, so the crystal may be unstable against one.", "The values with spin–orbit coupling rest on a further run, with no atom moved and the spins started along c. All the others leave it out.", "The hull is built from a list of measured and predicted phases of these elements, in the same method. Most of those were relaxed by a learned potential and then loosely by DFT, which in a few left the potential's cell as it was.", "In our tests the cohesive energies of 22 transition metals missed by 0.4 eV per atom on average, and a compound carries its elements' errors in proportion.", "The states at the Fermi level are averaged over about 0.1 eV.", "Our list of phases has no other structure of this formula, so none was compared.", "r²SCAN puts the magnetic metals Cr, Fe and Co too low in energy beside many of their compounds, so one that has been made can seem unstable, most of all where that element is among its competing phases. In our tests, the formation energies of CoSb, Co₂P, Zr₂Co, HfCo₂, FeGe, FeSi and Cr₃Si lay about 0.1 to 0.2 eV per atom above measured ones, but those of Pt's alloys with Cr or Fe (CrPt₃, FePt, FePt₃ and Fe₃Pt) lay about as far below.", "A non-collinear magnetic order, of which none was calculated, may be lower.", "r²SCAN can give a metal moments that are too large, or that the real one lacks, and can choose the wrong order."], "caution": "Some of these results are doubtful; see the notes after them.", "structure": {"cell": {"a": 6.525}, "sites": [["Sc", "4a", 0, 0, 0], ["Zr", "4b", 0.5, 0.5, 0.5], ["Co", "4c", 0.25, 0.25, 0.25], ["Pt", "4d", 0.75, 0.75, 0.75]], "relaxed_in": "r²SCAN", "before_relaxation": {"source": "a calculated one from the Alexandria database", "space_group": "F-43m", "cell": {"a": 6.519}, "sites": [["Sc", "4a", 0, 0, 0], ["Zr", "4b", 0.5, 0.5, 0.5], ["Co", "4c", 0.25, 0.25, 0.25], ["Pt", "4d", 0.75, 0.75, 0.75]]}}, "values": {"formation_energy_eV_per_atom": -0.749, "energy_above_hull_meV_per_atom": 70, "cohesive_energy_eV_per_atom": 5.78, "band_gap_eV": 0.0, "states_at_fermi_level_per_eV_per_atom": 0.57, "unenhanced_sommerfeld_coefficient_mJ_per_K2_per_mol_of_atoms": 1.34, "density_g_per_cm3": 9.33, "volume_Å3_per_atom": 17.36, "magnetic_order": "antiferromagnetic", "kind_of_order_is_decided_in_this_method": true, "net_moment_μB_per_formula_unit": 0.0, "formation_energy_with_spin_orbit_eV_per_atom": -0.748, "band_gap_with_spin_orbit_eV": 0.0, "states_at_fermi_level_with_spin_orbit_per_eV_per_atom": 0.51, "dimensions_of_bonding": 3, "is_polar": false, "nearest_neighbours_Å": {"Sc–Co": 2.83, "Sc–Pt": 2.83, "Zr–Co": 2.83}, "neighbours": {"Sc": "4 Co at 2.83 Å, 4 Pt at 2.83 Å and 6 Zr at 3.26 Å", "Zr": "4 Co at 2.83 Å, 4 Pt at 2.83 Å and 6 Sc at 3.26 Å", "Co": "4 Sc at 2.83 Å, 4 Zr at 2.83 Å and 6 Pt at 3.26 Å", "Pt": "4 Sc at 2.83 Å, 4 Zr at 2.83 Å and 6 Co at 3.26 Å"}, "lowest_mixture_of_other_formulas": [{"formula": "ZrCo", "space_group": "Pm-3m", "share_of_atoms": 0.5, "formation_energy_eV_per_atom": -0.318, "structure_is_from": "the Materials Project"}, {"formula": "ScPt", "space_group": "Cmcm", "share_of_atoms": 0.5, "formation_energy_eV_per_atom": -1.32, "structure_is_from": "OQMD"}], "energy_above_that_mixture_meV_per_atom": 70}, "repeats": [{"of": "relaxation and ground state", "report": ["VASP relaxed ScZrCoPt again in r²SCAN, from our DFT code's structure but with its own starting spins, with VASP's own PAW files and energies of the elements. Our DFT code's values are in brackets.", "It has space group F-43m, with a = 6.526 Å (6.525 Å).", "Formation energy: −0.753 eV per atom (−0.749).", "Volume: 17.37 Å³ per atom (17.36).", "Gap: 0.00 eV (0.00).", "Net moment: 0.00 μB per formula unit (0.00).", "Largest site moment: 1.69 μB (1.68).", "Magnetism: antiferromagnetic, with no net moment. Spins are opposed in 2/3 of the Co–Co pairs at 4.61 Å and in 1/3 at 6.53 Å. The moments within atomic spheres, whose radii are about 0.4 of each atom's shortest bond and so grow with it, are Co ±1.69 μB.", "This is the lowest state found from five collinear starts. On the structure relaxed from parallel spins, rougher runs with fewer k-points give the states these energies in meV per Co, by the share of Co–Co pairs that are opposed: half at 4.61 Å and all at 6.52 Å, −19.2; this order (2/3 at 4.61 Å and 1/3 at 6.52 Å), −11.9; parallel, 0; 2/3 at 4.61 Å and none at 6.52 Å, +32. With each relaxed and with the full k-points, this state lies 22 meV per Co below parallel spins. The order that is lowest in the list ends 2.9 meV per Co above this one. The list leaves out the state without moments, which lies at +463.", "By our own fit to the orders' energies, the couplings compete. So a non-collinear order, which this search leaves out, is likely to be lower.", "This order strains the crystal by up to 1.7%, which is averaged out in the structure above."], "run_times": {"this_calculation": ["The learned potential PET-OMat, finite-difference Hessian to precondition DFT's relaxation, 4 runs: from 10 s to 11 s (both of those: 4 atoms) on 4 vCPUs (AMD EPYC), summing to 41 s."]}}], "notes_on_the_results": {"notes": ["The formation energy is relative to hcp Sc (ferromagnetic in r²SCAN, unlike the real metal; the moments lower that metal by about 40 meV per Sc atom), ω-Zr (lower in r²SCAN than its usual form), ferromagnetic fcc Co (lower in r²SCAN than its usual form) and fcc Pt.", "The ScPt in the mixture lies 15 meV per atom below a measured form, which is in space group Pm-3m (COD 1523662).", "In its magnetic order, a distortion strains the crystal by up to 1.7%, which is averaged out in the structure that is given."]}, "run_times": {"relaxation_and_ground_state": ["The learned potential PET-OMat, first guess at the structure, which DFT may not use (4 atoms): 11 s on 4 vCPUs (AMD EPYC).", "Our DFT code, r²SCAN single point, 6 runs: from 5 s (4 atoms, 5×5×5 k-mesh, spin-polarised) to 30 s (8 atoms, 432 k-points, spin-polarised, light settings) on 4 vCPUs (AMD EPYC), summing to 83 s.", "Our DFT code, r²SCAN single point, 4 runs (spin-polarised): from 10 s (16 atoms, 216 k-points, light settings) to 54 s (16 atoms, 864 k-points) on 16 vCPUs (AMD EPYC), summing to 1.8 min.", "Our DFT code, r²SCAN relaxation (4 atoms, 8×8×8 k-mesh, spin-polarised, 4 steps): 13 s on 4 vCPUs (AMD EPYC).", "Our DFT code, r²SCAN relaxation, 3 runs (spin-polarised): from 14 s (4 atoms, 15×15×15 k-mesh, 4 steps) to 34 s (8 atoms, 1,728 k-points, 4 steps) on 16 vCPUs (AMD EPYC), summing to 79 s.", "Our DFT code, r²SCAN single point with band energies (16 atoms, 864 k-points, bands at 90 k-points, spin-polarised): 77 s on 16 vCPUs (AMD EPYC).", "Our DFT code, r²SCAN single point with density of states (16 atoms, 75 k-points, 600-point k-mesh for the density of states, spin-polarised): 25 s on 16 vCPUs (AMD EPYC).", "Our DFT code, r²SCAN+SOC single point with density of states (16 atoms, 75 k-points, 600-point k-mesh for the density of states): 61 s on 16 vCPUs (AMD EPYC).", "Together these used 1.7 vCPU-hours."]}}